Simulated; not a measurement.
{"formula": "ZrTi3Mn2", "space_group": "P4/mmm", "property": "plasma frequency and Fermi velocity", "method": {"name": "r²SCAN", "program": "The DFT code and BoltzTraP2 26.3.1", "known_error": "In our tests on 28 metals, its plasma frequencies missed the measured ones by 13% in the median and were mostly too high, most of all in the magnets Fe and FeSn, at 1.7 and 2.6 times the measured."}, "notes": ["BoltzTraP2 interpolated the bands from 510 irreducible k-points. The sums over the Fermi surface are at 300 K, without spin–orbit coupling. The plasma frequency is Drude's, unscreened. All electrons are taken to have one mean free path λ, which isn't calculated. Correlations that make electrons heavier are left out.", "These are the figures of the magnetic order that is given, and can change much with that order.", "The remaining notes are on the crystal's structure and ground state.", "r²SCAN can give a metal moments that are too large, or that the real one lacks, and can choose the wrong order."], "caution": "The crystal's structure or ground state is in some doubt; see the notes after the results.", "values": {"plasma_frequency_eV": 3.47, "rms_fermi_velocity_1e5_m_per_s": 2.71, "resistivity_times_mean_free_path_1e-16_ohm_m2": 12.1, "lowest_plasma_frequency_eV": 2.4, "highest_plasma_frequency_eV": 3.89, "resistivity_times_mean_free_path_along_best_axis_1e-16_ohm_m2": 9.45, "resistivity_times_mean_free_path_along_worst_axis_1e-16_ohm_m2": 27.4, "spin_polarisation_of_current_percent": -20}, "structure": {"cell": {"a": 3.024, "c": 10.24}, "sites": [["Zr", "1a", 0, 0, 0], ["Ti", "1d", 0.5, 0.5, 0.5], ["Ti", "2h", 0.5, 0.5, 0.2183], ["Mn", "2g", 0, 0, 0.3516]], "relaxed_in": "r²SCAN", "starting_structure": "a calculated one from the Alexandria database"}, "ground_state": {"method": "r²SCAN", "program": "dft", "energy_above_hull_meV_per_atom": 56, "magnetic_order": "ferrimagnetic"}, "notes_on_the_results": {"notes": ["The plasma frequency is 3.89 eV in the ab plane and 2.40 along c, with a root mean square of 3.47.", "The resistivity times λ is 9.45 × 10⁻¹⁶ Ω m² in the ab plane and 27.4 along c, with a harmonic mean of 12.1.", "The mean plasma frequency is 2.18 eV for the majority spin and 2.69 eV for the minority spin, which add in squares. In these sums the two spins have 0.32 and 0.66 states per eV and atom, with root-mean-square velocities of 3.00 and 2.56 × 10⁵ m/s. With one relaxation time, the current's spin polarisation is 20%, in favour of the minority spin.", "The remaining notes are on the crystal's structure and ground state.", "In its magnetic order, a distortion shifts atoms by up to 0.02 Å, which is averaged out in the structure that is given."]}, "run_times": {"this_property": ["r²SCAN single point with band energies (6 atoms, 972 k-points, bands at 84 k-points, spin-polarised): 46 s on 4 vCPUs (AMD EPYC).", "r²SCAN single point with band energies, 4 runs (6 atoms, 972 k-points, spin-polarised): from 23 s (bands at 216 k-points) to 30 s (bands at 320 k-points) on 16 vCPUs (AMD EPYC), summing to 1.8 min.", "BoltzTraP2, band interpolation and Boltzmann transport, 3 runs (6 atoms): from 7 s (13 bands, 84 irreducible k-points) to 11 s (14 bands, 510 irreducible k-points) on 4 vCPUs (AMD EPYC), summing to 26 s.", "Together these used 34 vCPU-minutes."]}}